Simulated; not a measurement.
{"formula": "ThHfN2Te", "space_group": "P2_1/m", "property": "Bader charges", "method": {"name": "r²SCAN, with Bader's analysis of the density", "program": "our DFT code", "known_error": "In our tests on over 100 crystals, our DFT code's and VASP's mean charges of an element differed by 0.01 e in the median, and by about 0.3 e at most, in perchlorates, where our DFT code's match a calculation with all the electrons."}, "notes": ["A Bader charge is not an oxidation state: in a salt it's usually smaller, and in an alloy it also counts how the atoms share the space.", "Our own script averages the atoms' charges, and gives any maximum of the density on a bond between two like atoms of a non-metal or metalloid to those atoms.", "The values leave out spin–orbit coupling.", "The remaining notes are on the crystal's structure and ground state.", "The gap in r²SCAN is typically 20 to 30% too narrow, by our tests."], "values": {"mean_charges_e": {"Th": 2.38, "Hf": 2.32, "N": -1.75, "Te": -1.2}, "mean_basin_volumes_Å3": {"Th": 20.5, "Hf": 13.0, "N": 14.9, "Te": 43.3}}, "structure": {"cell": {"a": 7.173, "b": 4.159, "c": 7.776, "beta": 113.16}, "sites": [["Th", "2e", 0.1731, 0.25, 0.4361], ["Hf", "2e", 0.1249, 0.25, 0.9285], ["N", "2e", 0.9708, 0.25, 0.1031], ["N", "2e", 0.9891, 0.25, 0.6321], ["Te", "2e", 0.5174, 0.25, 0.2401]], "relaxed_in": "r²SCAN", "starting_structure": "a calculated one from the Alexandria database"}, "ground_state": {"method": "r²SCAN", "program": "our DFT code", "energy_above_hull_meV_per_atom": 14, "magnetic_order": "none"}, "run_times": {"this_property": ["Our DFT code, r²SCAN single point with Bader charges (10 atoms, 180 k-points): 31 s on 4 vCPUs (Intel Xeon)."]}}